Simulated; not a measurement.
{"property": "adsorption energy", "adsorbate": "Ru(EtCp)2", "adsorbate_name": "bis(ethylcyclopentadienyl)ruthenium", "adsorbate_formula": "C14H18Ru", "surface": "bare NiAl(110)", "series": ["Adsorption of Ru(EtCp)2 on bare silicides and aluminides, changing the compound"], "definition": "The energy of the slab with one adsorbate, less those of the relaxed clean slab and the free adsorbate, so that a negative one means binding. It has no zero-point, thermal or spin–orbit term.", "method": "Plane-wave PAW DFT, with a dipole correction and Gaussian smearing of 0.2 eV, extrapolated to none. r²SCAN+rVV10 relaxed the slabs at a cutoff of 570 eV with a shifted 2×2 mesh, and their energies are single points with a Γ-centred 3×3 mesh. rev-vdW-DF2 and vdW-DF2 each relaxed the lowest structure and its references again, with no search of its own (so a looser form may be lower in it) and with the slab scaled to its own lattice, at 510 eV (570 for vdW-DF2). The free adsorbate is in a box, at Γ with 0.01 eV of smearing, relaxed from a conformer that the learned potential OrbMol chose. The DFT code's cutoffs are the middle of a smooth edge, and its single points have its search for lower electronic states. The slab's runs have no spin, and that with the adsorbate was tested for a magnetic state.", "slab": "The slab was cut from the bulk crystal, with 4 atomic layers. The lowest 2 are held at the bulk's places. Its cell has 32 Ni and 32 Al, and one adsorbate on one side, which is 1.08 per nm².", "search": "The learned potential PET-MAD with D3 and another learned potential proposed poses from 240 starts and 48 further moves. DFT took a few steps in 14 trials, and went on to relax 3. The search was for the whole molecule, and didn't look for its reactions, whose products may lie much lower. A further search with PET-MAD, from 80 more starts, let the molecule's ligands slip on its metal, and DFT's trials include its best whole poses. Starts were put in contact, so a barrier may lie between the gas and a structure here.", "known_errors": "Against 16 measured energies of NH₃ and small organic molecules on Cu, Ag, Au and Pt, r²SCAN+rVV10 failed our check. It missed them by 0.22 eV on average (31% of their mean), always binding too strongly, and changes between like cases by 0.22 eV (42%). The other methods' errors in the energies were 11% in rev-vdW-DF2, 34% in vdW-DF2 and 55% in RPBE (4 cases). None of those adsorbates had Ru. Against the RPA on its own structures, on Cu, Ru, Mo and TiN, r²SCAN+rVV10 bound molecules more strongly by 0.42 eV on average (44%, in 38 cases), and atoms and radicals by 0.45 eV (12%, in 17). rev-vdW-DF2 did so by 21% and 13%. In 70 random cases, two searches that were at least as thorough as this one differed by over 0.05 eV in five (by up to 1.2 eV, or about 50%), and in a sixth only one of them found a minimum with the molecule whole. So a lower structure is missed in a few per cent or more. In 25 cases, 1.3 to 2 times the area moved the energy by 0.02 eV on average (1%), and 0.19 at most. On ten metallic faces two more held layers moved CO's and O's energies by 0.06 eV on average (2%), and by 0.13 at most.", "adsorption_energy_eV": {"r²SCAN+rVV10": -0.95, "rev-vdW-DF2": -0.88, "vdW-DF2": -0.79}, "agreement": "The 3 functionals agree on the sign. They span 0.16 eV, or 17% of r²SCAN+rVV10's value.", "log10_of_the_desorption_rate_per_s": {"about": "Only an estimate, which takes the binding energy for the barrier. Its prefactor of 1e16 per second is assumed, and could be off by two or three powers of ten. Each 0.1 eV of error in the energy is about another, and r²SCAN+rVV10 mostly binds too strongly, so the true rate is probably higher, and may lie outside the range. A reaction may come first.", "150 °C": {"r²SCAN+rVV10": 5, "range_over_the_functionals": [5, 7]}, "300 °C": {"r²SCAN+rVV10": 8, "range_over_the_functionals": [8, 9]}}, "in_r²SCAN+rVV10": {"geometry": {"about": "A bond here is a distance within 0.4 Å of the sum of two covalent radii, or 0.3 Å with H.", "binding": "No atom of it is within bonding distance of the surface, and it has no ordinary hydrogen bond.", "pair_that_comes_nearest_to_a_bond_ang": {"adsorbate H to surface Ni": 2.58}, "height_of_its_lowest_C_over_the_outermost_Al_and_Ni_ang": 3.41, "its_most_changed_bonds_free_and_adsorbed_ang": {"Ru–C": [[2.178, 2.2], [2.178, 2.2], [2.18, 2.195], [2.18, 2.194]]}, "largest_move_in_the_slab_but_for_H_ang": {"Al": 0.03}, "shortest_distance_to_its_periodic_images_ang": 2.73}, "parts_of_the_energy_eV": {"straining_the_slab": 0.0, "straining_the_adsorbate": 0.03, "between_its_periodic_images_without_the_slab": -0.08, "joining_the_two_in_those_shapes": -0.9}, "rVV10's_term_within_the_whole_eV": -0.68, "bader_charges_e": {"net_on_the_adsorbate's_atoms": -0.07}, "dipole_of_the_free_adsorbate_debye": 0.55, "work_function_clean_and_covered_eV": [4.87, 4.18], "d_band_centre_of_the_clean_site_from_the_fermi_level_eV": {"Ni": -1.65}, "other_relaxed_structures": [{"binding": "No atom of it is within bonding distance of the surface, and it has no ordinary hydrogen bond.", "energy_from_the_same_zero_eV": -0.88}], "structure": {"about": "In Å, from the slab's nearest atom, with z along the outward normal.", "cell_ang": [[11.43, 0.0, 0.0], [-5.715, 8.082, 0.0], [0.0, 0.0, 30.0]], "adsorbate": ["Ru -1.22 2.03 4.48", "C -0.50 0.19 3.52", "C 0.11 0.32 4.80", "C 1.58 0.36 5.10", "C 2.42 0.96 3.98", "C -0.95 0.31 5.77", "C -2.20 0.19 5.08", "C -1.92 0.11 3.68", "H 0.03 0.15 2.57", "H 1.73 0.91 6.03", "H 1.92 -0.67 5.29", "H 2.34 0.38 3.06", "H 3.47 0.99 4.26", "H 2.09 1.98 3.76", "H -0.82 0.39 6.84", "H -3.18 0.15 5.53", "H -2.64 0.01 2.89", "C -2.00 3.86 3.52", "C -2.53 3.75 4.84", "C -3.98 3.71 5.22", "C -4.87 3.08 4.16", "C -1.42 3.78 5.75", "C -0.21 3.90 4.98", "C -0.57 3.94 3.60", "H -2.58 3.88 2.61", "H -4.08 3.17 6.17", "H -4.32 4.73 5.42", "H -4.54 2.06 3.93", "H -4.85 3.65 3.23", "H -5.91 3.04 4.50", "H -1.48 3.72 6.82", "H 0.79 3.95 5.38", "H 0.10 4.04 2.77"], "nearest_atoms_of_the_slab": ["Ni 0.00 0.00 0.00", "Ni -2.86 4.04 0.00", "Ni 0.00 4.05 0.00", "Ni -2.86 0.00 0.01", "Ni 2.85 0.00 0.01", "Al -1.43 2.02 0.23", "Al 1.42 2.03 0.19", "Ni -5.71 4.04 0.01", "Al -1.43 6.07 0.20", "Al -4.29 2.02 0.20", "Al 1.43 -2.02 0.20", "Al -1.43 -2.02 0.20", "Al 1.43 6.07 0.20", "Al 4.28 2.02 0.21", "Ni 2.85 4.04 0.01"]}}, "as_the_other_functionals_relaxed_it": {"rev-vdW-DF2": {"lattice_longer_by_percent": 0.8, "distance_from_its_H_to_Ni_ang": 2.62}, "vdW-DF2": {"lattice_longer_by_percent": 2.8, "distance_from_its_H_to_Ni_ang": 2.87}}, "orbital_levels_from_the_vacuum_eV": {"about": "An empty level within 1.2 eV of the vacuum is left out.", "r²SCAN+rVV10": {"free_adsorbate": {"highest_filled": -4.68}}}, "runs_below": "They are those on the slab with its adsorbate, and any that ran out of memory. The references' had like inputs, and are left out with their warnings. The first steps were stopped after six on purpose, which the DFT code can call a failure.", "run_times": ["run in the DFT code that needed more memory: 72 s on 8 vCPUs (AMD EPYC).", "relaxations with a learned potential, and not DFT (97 atoms): 39 s on one shared H100.", "search for poses with the learned potential PET-MAD-S 1.6.0 and D3, 2 runs (97 atoms): 992 to 1,095 s each on 16 vCPUs (AMD EPYC, Intel Xeon).", "r²SCAN+rVV10 first steps from several poses in the DFT code, 4 runs (97 atoms): 428 to 1,291 s each on 8 vCPUs (AMD EPYC, Intel Xeon).", "r²SCAN+rVV10 relaxation, 3 runs (97 atoms): 62 to 327 s each on 8 vCPUs (AMD EPYC).", "r²SCAN+rVV10 single point (97 atoms): 1,641 s on 16 vCPUs (Intel Xeon).", "r²SCAN+rVV10 single point, 2 runs (97 atoms): 299 to 396 s each on 8 vCPUs (AMD EPYC).", "rev-vdW-DF2 relaxation (97 atoms): 850 s on 8 vCPUs (Intel Xeon).", "rev-vdW-DF2 single point (97 atoms): 84 s on 8 vCPUs (AMD EPYC).", "vdW-DF2 relaxation (97 atoms): 1,578 s on 8 vCPUs (Intel Xeon).", "vdW-DF2 single point (97 atoms): 268 s on 8 vCPUs (Intel Xeon)."]}